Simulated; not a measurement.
{"step": "CF2O* → CFO* + F*", "face": "Ir(100)", "about": "Part of a network of reactions for the thermal atomic layer deposition of Ir on itself. The slab was cut from the crystal at rev-vdW-DF2's lattice (a = 3.859 Å), and is 7.7 Å thick, with its lowest 60% of atoms held. In rev-vdW-DF2 its surface energy is 22% above that of the lowest face that was tried, (111). In rev-vdW-DF2's tests of this slab with Cl, CO and an adatom, a finer k-mesh than the energies' moved an energy of adsorption by up to 0.009 eV (0.5%), a wider cell (where the site was the same) by 0.02 eV (0.9%), and more held layers by 0.06 eV (3.3%), where the percentages are of those energies' mean size. This face is as it was cut. A real clean Ir(100) takes on a denser, nearly hexagonal top layer, which many adsorbates undo, and which wasn't calculated.", "method": "Plane-wave PAW DFT in our DFT code. rev-vdW-DF2 made the structures and vibrations, from starts that learned potentials proposed, and r²SCAN+rVV10, optB88-vdW and RPBE are single points on those structures. optB88-vdW is close kin to rev-vdW-DF2, so their agreement shows little, and RPBE has no dispersion, so it binds large fragments too weakly. A star marks what is adsorbed. Each fragment is alone in its cell on a clean face, where a film that grows is crowded and rough. Energies are electronic, with no zero-point energy unless they say so. The slab is Ir80, with its lowest 48 atoms held, in a cell of 1.19 nm² by 25 Å, with a dipole correction. Its k-mesh is 2×2 shifted for structures and 3×3 shifted for energies, which are extrapolated from a Gaussian smearing of 0.2 eV. Each energy had a search for lower electronic states. rev-vdW-DF2's also tested for a magnet, and the other methods have spin only where it found one. Wavenumbers are with the slab held still, so by the reduced mass the stretch of a bond to one of its atoms is too low, by up to about half where that atom is much the lighter. Reactants and products are each at their lowest found, and apart, from runs that aren't among those timed here. Free molecules and solids were relaxed in rev-vdW-DF2 too, in cells and meshes of their own, and each method has one cutoff for them and the slab. Atoms count as bonded within 1.22 times the sum of their covalent radii plus 0.1 Å, and hollows of different stacking aren't told apart.", "search": "The learned potential PET-MAD began 18 scans and 40 guesses with the bonds half made, and refined the lowest, which it also tried at 24 other places. Another learned potential climbed from 32 copies of the lowest tops. DFT tried 4 of the lowest paths, and a lower one may exist. Moves between sites and conformers are taken to be faster than the step. One calculator jumped between all these structures, which is the likely cause of any warning on its trajectory's energy.", "known_errors": ["Against 15 barriers of small molecules on Ru, Rh, Ir and NiAl, derived from measurements (three are those of functionals that match molecular beams, one of them RPBE), the mean absolute error was 0.41 eV (46% of the mean size) in rev-vdW-DF2, 0.50 (55%) in r²SCAN+rVV10, 0.35 (39%) in optB88-vdW and 0.16 (18%) in RPBE. On average rev-vdW-DF2 put the 7 from the gas 0.56 eV (77%) too low, the 5 splittings on the surface 0.29 eV (31%) too low and the 3 recombinations 0.28 eV (22%) too high. In rev-vdW-DF2, 29 differences between them of over 0.2 eV (0.87 on average) were 58% off, and 86% had the right sign. So rev-vdW-DF2 missed our pass mark (0.2 eV and 25%, with differences under 50% off and 85% right in sign). RPBE met it. Trends between faces are barely tested. No measured case had a halogen, a precursor or a large ligand, or was on Mo or a silicide.", "A random 162 steps were searched again on PET-MAD alone, about three times as hard and from another seed. In rev-vdW-DF2 its top was over 0.1 eV lower (about 14% of a typical barrier) in 24, and that much higher in 11. Only 10 of the lower ones were converged saddles that lead to the products, and those were at most 0.5 eV lower.", "As a test of the program alone, VASP made r²SCAN+rVV10 single points on the same structures for 1099 steps of smaller fragments without spin. Its barriers differed from our DFT code's by a mean 0.004 eV (0.6% of their mean size), and by at most 0.03."], "outcome": "The top is a saddle that was converged on DFT's forces, with a negative curvature along its mode. DFT relaxations from its two sides gave the structures before and after it. Those could stop at 0.05 eV/Å, so either may be a shelf and no true minimum.", "top_above_the_reactants_eV": {"rev-vdW-DF2": 0.05, "r²SCAN+rVV10": 0.03, "optB88-vdW": 0.05, "RPBE": 0.1, "range": "0.07 eV, of values near zero (0.02 eV without RPBE)"}, "top_above_the_free_molecule_eV": {"rev-vdW-DF2": -0.61, "r²SCAN+rVV10": -0.86, "optB88-vdW": -0.65, "RPBE": 0.23, "range": "1.09 eV, 186% of their mean size (0.25 eV without RPBE)", "signs": "differ, but only by RPBE's"}, "reaction_energy_eV": {"rev-vdW-DF2": -0.86, "r²SCAN+rVV10": -1.0, "optB88-vdW": -0.9, "RPBE": -0.83, "range": "0.17 eV, 19% of their mean size (0.14 eV without RPBE)", "signs": "agree"}, "rates": {"about": "By transition-state theory, at kT/h over the highest in free energy of the top and the two sides, with no tunnelling, diffusion or count of equivalent paths. Where two fragments meet, a constant is per site, and is to be multiplied by both coverages. The adsorbate's atoms vibrate harmonically on a rigid slab, with imaginary modes and those under 50 cm⁻¹ raised to that, which understates the entropy of what is loosely bound.", "°C": [200, 300, 400], "forward": {"rev-vdW-DF2_zero_point_change_to_the_top_eV": -0.02, "rev-vdW-DF2_prefactor_over_the_top_at_300_°C_per_s": "1.6e+12", "log10_rate_constant_per_s": {"rev-vdW-DF2": [11.8, 11.9, 12.0], "r²SCAN+rVV10": [12.0, 12.0, 12.1], "optB88-vdW": [11.9, 11.9, 12.0], "RPBE": [11.3, 11.5, 11.6], "range": [0.7, 0.5, 0.5], "range_without_RPBE": [0.2, 0.1, 0.1]}}, "backward": {"rev-vdW-DF2_zero_point_change_to_the_top_eV": 0.0, "rev-vdW-DF2_prefactor_over_the_top_at_300_°C_per_s": "1.0e+12", "log10_rate_constant_per_s": {"rev-vdW-DF2": [2.4, 4.0, 5.2], "r²SCAN+rVV10": [1.0, 2.9, 4.3], "optB88-vdW": [2.0, 3.8, 5.0], "RPBE": [2.1, 3.8, 5.0], "range": [1.4, 1.1, 0.9], "range_without_RPBE": [1.4, 1.1, 0.9]}}, "from_the_gas": {"about": "Of an ideal gas that is trapped at every collision, and then either leaves or takes this step, on 15 sites a nm².", "collisions_per_site_and_s_at_10_Pa": [9900.0, 9000.0, 8300.0], "log10_chance_per_collision": {"rev-vdW-DF2": [0.0, -0.1, -0.5], "r²SCAN+rVV10": [0.0, 0.0, 0.0], "optB88-vdW": [0.0, -0.1, -0.3], "RPBE": [-7.4, -6.9, -6.5], "range": [7.4, 6.9, 6.5], "range_without_RPBE": [0.0, 0.1, 0.5]}}}, "in_rev-vdW-DF2": {"apart": {"CF2O*": "O to 1 Ir; C to 1 Ir", "F*": "F to 2 Ir", "CFO*": "O to 1 Ir; C to 1 Ir"}, "along_the_path": {"before": {"eV_against_the_top_on_the_structures_mesh": -0.05, "parting_C2–F4_Å": 1.38, "bonded": "O to 1 Ir; C to 1 Ir"}, "top": {"eV_against_the_top_on_the_structures_mesh": 0.0, "parting_C2–F4_Å": 1.5, "bonded": "O to 1 Ir; C to 1 Ir"}, "after": {"eV_against_the_top_on_the_structures_mesh": -0.78, "parting_C2–F4_Å": 2.98, "bonded": "O to 1 Ir; C to 1 Ir; F to 1 Ir"}}, "at_the_top": {"bonds_to_the_slab_Å": {"O1–Ir(s)": [2.05], "C2–Ir(s)": [2.08]}, "own_bonds_Å": {"O1–C2": 1.32, "C2–F3": 1.36, "C2–F4": 1.5}, "bader_charge_e": -0.68, "bader_charges_e": {"O1": -0.99, "C2": 1.49, "F3": -0.62, "F4": -0.57}, "work_function_eV": {"clean": 5.81, "with_it": 6.17}, "d_band_centre_of_the_bonded_atoms_when_clean_eV": -2.02, "largest_move_of_a_slab_atom_Å": 0.08, "wavenumbers_cm-1": "60i 93 134 195 227 383 429 471 635 746 1003 1110", "structure_Å": "O1 0.00 0.00 2.00; C2 1.31 0.18 1.95; F3 1.95 -0.46 2.96; F4 1.61 1.61 2.26; Ir(s) -0.69 -0.17 0.08; Ir(s) 2.06 -0.18 0.05"}}, "notes": ["In RPBE the reactant lies above the free molecule at this structure, so that method's rates here mean little.", "No barrier was sought between the gas and its adsorbed state."], "run_times": ["a search for a fragment's poses with the learned potential PET-MAD (84 atoms): 895 s on 16 vCPUs (Intel Xeon).", "a search for a step's saddles with the learned potential PET-MAD (84 atoms): 872 s on 16 vCPUs (AMD EPYC).", "rev-vdW-DF2 search for a saddle and its ends in our DFT code, with the learned potential PET-MAD choosing the steps, 2 runs (84 atoms): 530 to 1,080 s each on 16 vCPUs (AMD EPYC, Intel Xeon).", "rev-vdW-DF2 relaxation of a slab in our DFT code (80 atoms): 58 s on 16 vCPUs (Intel Xeon).", "rev-vdW-DF2 single point on a slab in our DFT code, with a search for lower electronic states, 3 runs (80 to 84 atoms): 29 to 1,516 s each on 16 vCPUs (AMD EPYC, Intel Xeon).", "r²SCAN+rVV10 single point on a slab in our DFT code, with a search for lower electronic states, 2 runs (80 to 84 atoms): 193 to 848 s each on 16 vCPUs (AMD EPYC, Intel Xeon).", "optB88-vdW single point on a slab in our DFT code, with a search for lower electronic states, 2 runs (80 to 84 atoms): 49 to 96 s each on 16 vCPUs (AMD EPYC).", "RPBE single point on a slab in our DFT code, with a search for lower electronic states, 2 runs (80 to 84 atoms): 56 to 111 s each on 16 vCPUs (AMD EPYC, Intel Xeon).", "searches for saddles and their ends with a learned potential, and not DFT (84 atoms): 19 s on one shared H100.", "rev-vdW-DF2 force constants of an adsorbate by finite differences in our DFT code (84 atoms): 1,068 s on 16 vCPUs (Intel Xeon)."]}